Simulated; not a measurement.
{"formula": "Ta3Au", "space_group": "Pm-3n", "property": "optical response and colour of a metal", "method": {"name": "r²SCAN", "program": "dft", "known_error": "In our tests on 21 metals, its reflectance near 633 nm missed the measured one by 4 percentage points in the median, but by 19 to 28 in copper, TiN and AuAl₂, and in an earlier test by 38 in VN."}, "notes": ["The spectrum is that of independent particles, without local fields or spin–orbit coupling. The free electrons' damping isn't calculated, but taken as 0.1 eV. The transitions between bands are smeared by 0.1 eV, and their lifetimes, which would smooth peaks and dips, are left out.", "A reflectance is a flat surface's at normal incidence, and the colour is that of its mirror reflection in daylight. They and ε are means over polarisations. The film is free-standing and has that mean ε, and the sunlight is AM1.5G. The sphere is far smaller than the wavelength, and a value for a range is a mean over photon energy. The dip is the lowest clear local minimum from 390 to 750 nm, and its place is only rough.", "r²SCAN puts the filled d bands of Au too high, so any transitions from them begin too low, in a true metal by some tenths of an eV. These are the figures of the magnetic order that is given, and can change much with that order. The plasma energy and colour can be far off if the moments are false.", "The lowest plasmon is taken as the first energy at which ε₁ rises through zero with an ε₂ under 2, or under 5 if that zero is sharp. The strongest peak of energy loss can lie far higher. Over 8 eV ε₁ often grazes zero, so the plasmon can be many eV wide, and another zero could have counted. Its energy hasn't been tested against measurement."], "caution": "The crystal's structure or ground state is in some doubt; see the notes after the results.", "structure": {"cell": {"a": 5.21}, "sites": [["Ta", "6c", 0.25, 0, 0.5], ["Au", "2a", 0, 0, 0]], "relaxed_in": "r²SCAN", "starting_structure": "a measured one from the Crystallography Open Database"}, "values": {"unscreened_plasma_energy_of_free_electrons_eV": 4.03, "lowest_plasmon_eV": 17.86, "interband_onset_eV": null, "reflectance_percent": {"450 nm": 58, "550 nm": 63, "633 nm": 61, "650 nm": 61}, "permittivity_at_633_nm": {"ε1": -1.2, "ε2": 31}, "dip_in_reflectance": {"wavelength_nm": 410, "reflectance_percent": 55}, "interband_ε2": {"0.5 eV": 74, "0.75 eV": 61, "1 eV": 60, "1.25 eV": 43, "1.5 eV": 33, "2 eV": 30, "3 eV": 17, "5 eV": 8.9}, "plasmonic_quality_−ε1/ε2_at_633_nm": 0.04, "colour_CIELAB": {"L*": 83, "a*": -4, "b*": 3, "C*": 5}, "sunlight_absorbed_by_an_opaque_piece_percent": 36, "daylight_through_a_10_nm_film_percent": 14, "absorption_of_a_small_sphere_in_water_um2_per_um3": {"400 to 700 nm": 12, "700 to 1350 nm": 3.8}, "mean_interband_ε2_from_800_to_2500_nm": 53}, "ground_state": {"method": "r²SCAN", "program": "dft", "energy_above_hull_meV_per_atom": 54, "magnetic_order": "ferromagnetic", "kind_of_order_is_decided_in_this_method": false}, "notes_on_the_results": {"notes": ["The mean ε₁ first rises through zero at 0.81 eV, but with an ε₂ of 63 that is too damped to count as a plasmon. The lowest zero that is sharp, or has little loss, is the plasmon at 17.86 eV.", "The mean ε₂ of the transitions between bands is already over 1 at 0.3 eV, the lowest energy that is looked at, so no onset is given. A clear window, in which it stays under 1 just above the plasmon, is looked for only where the plasmon lies under 5 eV.", "The absorption of a small sphere of it in water has no strong, clear peak between 0.5 and 5 eV, but rises to 52 μm² per μm³ by 5 eV. The sphere's plasmon needs ε₁ near −3.5 and a small ε₂.", "The remaining notes are on the crystal's structure and ground state.", "The magnetic order is undecided, since the lowest states are too close to rank with confidence. DFT often gives a metal weak moments that the real one lacks, so this one's may not be real."]}, "run_times": {"this_property": ["r²SCAN single point with independent-particle optics (8 atoms, 686 k-points, 72 empty bands, spin-polarised): 21 min on 4 vCPUs (AMD EPYC)."]}}